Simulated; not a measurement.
{"formula": "Ti6Pd5Pt", "space_group": "Immm", "property": "electric field gradients and quadrupole couplings", "method": {"name": "r²SCAN", "program": "our DFT code", "known_error": "These runs use our DFT code's usual PAW data, as the ground state did."}, "notes": ["The gradients are for atoms at rest. Vzz is the tensor's principal value of largest size. A coupling is the size of eQVzz/h, for the isotope's tabulated quadrupole moment Q (Stone, IAEA, INDC(NDS)-0833, 2021). A site's number counts its element's sites in the structure's order.", "Spin–orbit coupling is left out, which can move the gradients at and beside Pt. In our tests it moved some heavy elements' by next to nothing, and Bi's in Bi₂Se₃ by over half.", "We haven't compared a gradient at Pt with measurement, so the known error doesn't cover it.", "The gradients are those of the magnetic state, whose order, uneven filling of the orbitals or slight distortion can give a site a gradient or an asymmetry that the structure's symmetry forbids. Where it makes a site's atoms differ, the largest is given. An NQR line leaves out the hyperfine field of that order, which would split it.", "The remaining notes are on the crystal's structure and ground state.", "r²SCAN can give a metal moments that are too large, or that the real one lacks, and can choose the wrong order."], "caution": "Some of these results are doubtful; see the notes after them.", "values": {"sites": {"Ti1": {"Vzz_1e21_V_per_m2": -0.59, "asymmetry": 0.83, "isotope": "49Ti", "quadrupole_coupling_size_MHz": 3.51, "highest_NQR_line_MHz": 0.697}, "Ti2": {"Vzz_1e21_V_per_m2": 0.65, "asymmetry": 0.81, "isotope": "49Ti", "quadrupole_coupling_size_MHz": 3.87, "highest_NQR_line_MHz": 0.771}, "Pd1": {"Vzz_1e21_V_per_m2": 1.53, "asymmetry": 0.33, "isotope": "105Pd", "quadrupole_coupling_size_MHz": 24.4, "highest_NQR_line_MHz": 7.17}, "Pd2": {"Vzz_1e21_V_per_m2": null}, "Pd3": {"Vzz_1e21_V_per_m2": null}, "Pt": {"Vzz_1e21_V_per_m2": -7.6, "asymmetry": 0.05, "Vzz_axis": "along b"}}}, "structure": {"cell": {"a": 4.007, "b": 7.686, "c": 12.022}, "sites": [["Ti", "4g", 0, 0.2528, 0], ["Ti", "8l", 0, 0.2489, 0.3339], ["Pd", "2b", 0, 0.5, 0.5], ["Pd", "4i", 0, 0, 0.1659], ["Pd", "4j", 0.5, 0, 0.3318], ["Pt", "2c", 0.5, 0.5, 0]], "relaxed_in": "r²SCAN", "starting_structure": "a calculated one from the Alexandria database"}, "ground_state": {"method": "r²SCAN", "program": "our DFT code", "energy_above_hull_meV_per_atom": 26, "magnetic_order": "antiferromagnetic"}, "notes_on_the_results": {"notes": ["In 10²¹ V/m², Vzz comes out as +0.13 (asymmetry 0.04) at Pd2 and +0.2 (asymmetry 0.86) at Pd3. That isn't given as a value, since it changes much with the k-points.", "By Löwdin's projections in our DFT code, Pt's d orbitals hold 8.93 electrons, and dxy + dx²−y² − (dxz + dyz)/2 − dz² is +0.06, with z along the axis of Vzz. These counts move charge from anions to cations, so they compare only between sites with like neighbours, and to about 0.03 electron. A positive imbalance makes Vzz more positive, but uneven p orbitals, which aren't counted, often outweigh it.", "The gradient at Pd1 and Pt is what is left of large parts that cancel. In our repeats of gradients over 0.3 × 10²¹ V/m² that passed our other checks, our DFT code's and VASP's sizes differed by over a quarter at 3 of 36 sites of Pd.", "At Ti1, Ti2 and Pd1, a coarser mesh of k-points may change the gradient by up to a quarter, or by 0.04 × 10²¹ V/m² where it is small.", "Where the asymmetry is near 1, Vzz's sign and axis say little."]}, "run_times": {"this_property": ["Our DFT code, r²SCAN single point with electric field gradients (24 atoms, 528 k-points, spin-polarised): 3.2 min on 16 vCPUs (Intel Xeon).", "Our DFT code, r²SCAN single point with electric field gradients on a coarser k-mesh as a check (24 atoms, 240 k-points, spin-polarised): 1.9 min on 16 vCPUs (Intel Xeon).", "Our DFT code, r²SCAN single point (24 atoms, 288 k-points, spin-polarised): 93 s on 16 vCPUs (AMD EPYC).", "Together these used 1.8 vCPU-hours."]}}